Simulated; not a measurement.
{"formula": "Ti4Ir2Pt3", "space_group": "C2/m", "property": "magnetic ground state among collinear orders", "method": {"name": "r²SCAN", "program": "dft", "known_error": "On metals with no moment on V to Ni or in an f shell in our tests, it told rightly whether a magnet has a net moment or is an antiferromagnet in 4 of 7, gave moments to 7 of 18 that have no magnetic order, and made weak magnets' moments several times too large. Its competing phases and elements may have used any of our builds. Put on one zero, their energies agreed within 0.13 meV per atom in nine of ten, but about one magnetic run in fifty ended in another state."}, "notes": ["The moments are spins alone, and a site's is that within a sphere whose radius is about 0.4 of its atom's shortest bond.", "A label such as Ti1 counts that element's sites, in the structure's order.", "The values with spin–orbit coupling rest on a further run, with no atom moved and the spins started along c. All the others leave it out.", "The polarisation is averaged over about 0.1 eV.", "r²SCAN can give a metal moments that are too large, or that the real one lacks, and can choose the wrong order."], "caution": "Some of these results are doubtful; see the notes after them.", "values": {"magnetic_order": "ferromagnetic", "kind_of_order_is_decided_in_this_method": false, "net_moment_μB_per_formula_unit": 1.37, "magnetisation_T": 0.12, "site_moments_μB": {"Ti1": 0.13, "Ti2": 0.42, "Ir": -0.03}, "spin_polarisation_at_fermi_level_percent": 27, "with_spin_orbit": {"sizes_of_spin_moments_μB": {"Ti": {"from": 0.13, "to": 0.41}}, "net_spin_moment_μB_per_formula_unit": 1.3}, "without_it_on_the_same_k_points": {"sizes_of_spin_moments_μB": {"Ti": {"from": 0.13, "to": 0.42}}, "net_spin_moment_μB_per_formula_unit": 1.36}, "list_of_orders": [{"order": "parallel spins", "energy_meV_per_magnetic_atom": 0}, {"order": "spins opposed in none of the Ti2–Ti2 pairs at 2.84 Å, none at 3.75 Å and all at 6.45 Å", "energy_meV_per_magnetic_atom": 1.4}, {"order": "spins opposed in none of the Ti2–Ti2 pairs at 2.84 Å, all at 3.75 Å and none at 6.45 Å", "energy_meV_per_magnetic_atom": 2.5}, {"order": "spins opposed in none of the Ti2–Ti2 pairs at 2.84 Å, all at 3.75 Å and all at 6.45 Å", "energy_meV_per_magnetic_atom": 3.7}]}, "structure": {"cell": {"a": 8.537, "b": 3.934, "c": 8.35, "beta": 103.66}, "sites": [["Ti", "4i", 0.0207, 0, 0.3357], ["Ti", "4i", 0.3327, 0, 0.1108], ["Ir", "4i", 0.3303, 0, 0.7839], ["Pt", "2a", 0, 0, 0], ["Pt", "4i", 0.3367, 0, 0.4356]], "relaxed_in": "r²SCAN", "starting_structure": "a calculated one from the Alexandria database"}, "ground_state": {"method": "r²SCAN", "program": "dft", "energy_above_hull_meV_per_atom": 72}, "notes_on_the_results": {"notes": ["By their coarse meshes of k-points, the list's energies can be several meV off.", "The magnetic order is undecided, since the lowest states are too close to rank with confidence. One of them has opposed spins and no net moment, and the values are for another.", "This is the lowest state found from 14 collinear starts. The list's distances and energies, per magnetic atom, are from rougher runs with fewer k-points, on the structure relaxed from parallel spins. With the two compared states relaxed and with the full k-points, the best other state (spins opposed in none of the pairs at 2.84 Å, all at 3.75 Å and none at 6.45 Å) lies 0.6 meV per magnetic atom higher. The list leaves out further states, from +21 up. The atoms that count as magnetic here are half of the Ti."]}}